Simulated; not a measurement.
{"formula": "MnGeF6", "space_group": "P2_1/c", "property": "orbital make-up of the electronic states", "method": {"name": "r²SCAN+U (U = 1.7 eV on Mn), with Löwdin's projections of the states", "program": "our DFT code", "known_error": "In our tests on eleven compounds of Cr to Ni, VASP's U, which acts on other orbitals than our DFT code's, gave the d states 1 to 9 points more of the valence edge, in one made the lowest empty state another band's, and moved the d states' centre up by up to 0.4 eV and the anion's p down by up to 0.6 in the five where those were compared, while another choice of orbitals often changes a share by 10 to 60% of itself."}, "notes": ["Our DFT code projects the states on free atoms' orbitals, made orthogonal by Löwdin's method, and our own script averages over energy, so counts and shares are approximate.", "A shell's centre is the mean energy of the middle 80% of its filled states, over all its element's atoms, and its marks are the means around their 10% and 90% points. Its count includes its share of the bonds, so a formally empty shell has one too.", "What a shell has below the lowest energy that is counted, as in the 2s bands of N, O and F, is left out, so its count can be short.", "Energies are from the valence-band top, and states are counted down to −12 eV, or −17 for Ge 4s. A shell may have gaps between its marks, so its centre is a mean and needn't be a level. Weight in a distant band can pull a mark far out, and the centre too.", "The U lowers the filled states of the shell that it acts on and raises the empty ones, so these figures depend on its size.", "The shares of the highest filled and the lowest empty state are means over any states that are degenerate with them. Those within 0.3 eV can differ, since a flatter band nearby can outweigh that state.", "The remaining notes are on the crystal's structure and ground state.", "In our tests on five chlorides and bromides, the gap in r²SCAN with a U was up to 1.5 eV too narrow. We have tested no fluoride, whose gap may be several eV too narrow.", "r²SCAN+U can choose the wrong magnetic order, or give one to a crystal that really has none."], "caution": "Some of these results are doubtful; see the notes after them.", "values": {"filled_shells": {"Mn 3d": {"electrons_per_atom": 5.1, "centre_eV": -1.43, "lower_mark_eV": -4.7, "upper_mark_eV": -0.2}, "Ge 4s": {"electrons_per_atom": 0.5, "centre_eV": -9.21, "lower_mark_eV": -9.3, "upper_mark_eV": -8.4}, "Ge 4p": {"electrons_per_atom": 0.7, "centre_eV": -6.38, "lower_mark_eV": -6.8, "upper_mark_eV": -4.3}, "F 2p": {"electrons_per_atom": 5.6, "centre_eV": -4.2, "lower_mark_eV": -6.8, "upper_mark_eV": -2.9}}, "shares_within_0.3_eV_of_the_valence_band_top_percent": {"Mn 3d": 74, "F 2p": 22, "the rest": 3}, "shares_within_0.3_eV_of_the_conduction_band_bottom_percent": {"Ge 4s": 34, "F 2p": 12, "Ge 4p": 1, "the rest": 53}, "shares_of_the_highest_filled_state_percent": {"Mn 3d": 72, "F 2p": 26, "the rest": 2}, "shares_of_the_lowest_empty_state_percent": {"Ge 4s": 32, "F 2p": 10, "the rest": 57}}, "structure": {"cell": {"a": 5.173, "b": 5.417, "c": 9.096, "beta": 124.39}, "sites": [["Mn", "2a", 0, 0, 0], ["Ge", "2d", 0.5, 0, 0.5], ["F", "4e", 0.163, 0.1773, 0.4468], ["F", "4e", 0.2771, 0.7197, 0.4477], ["F", "4e", 0.3791, 0.0229, 0.2718]], "relaxed_in": "r²SCAN+U (U = 1.7 eV on Mn)", "starting_structure": "a calculated one from the Alexandria database"}, "ground_state": {"method": "r²SCAN+U", "program": "our DFT code", "energy_above_hull_meV_per_atom": 0, "magnetic_order": "antiferromagnetic"}, "notes_on_the_results": {"notes": ["The rest of the states lies in shells that aren't named, such as most elements' outer s, or in no orbital, as between the atoms. At the conduction-band bottom it is so large that the named shells are a poor description. Most metals' empty p shells aren't projected on, so their neighbours' counts and shares take in part of that weight."]}, "run_times": {"this_property": ["Our DFT code, r²SCAN+U single point with density of states (16 atoms, 100 k-points, 880-point k-mesh for the density of states, spin-polarised): 94 s on 16 vCPUs (Intel Xeon)."]}}